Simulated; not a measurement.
{"conductor": "CuAl2 (θ phase)", "boundary": "(112)[1-10] symmetric tilt boundary", "disorientation_deg": 59, "guest": "S in place of Al", "series": ["The resistance that guests add to the (112)[1-10] symmetric tilt boundary of CuAl2 (θ phase)", "The resistance that S adds to conductors' grain boundaries"], "method": "Landauer transmission at zero bias between two semi-infinite perfect crystals, from plane-wave PAW DFT in our DFT code, in r²SCAN, PBEsol and LAK (the meta-GGA of Lebeda, Aschebrock and Kümmel), all on one structure. The junction's potential comes from a slab of 275 atoms, with about 15 Å or more of each crystal, k-points that span 38 Å or more, a Gaussian smearing of 0.1 eV and no search for lower electronic states. Each crystal's potential comes from a bulk run of its own. The plane waves fade out smoothly around 450 eV in r²SCAN, 360 eV in PBEsol and 570 eV in LAK. The conductance per area, G, is averaged over the electrons' energies at 300 K, with the atoms at rest, and is summed over 400 inequivalent k-points in r²SCAN, which the program refined. With G₁ and G₂ the perfect crystals' ballistic conductances, the specific resistance is 1/G − (1/G₁ + 1/G₂)/2, a formula that takes the arriving electrons' directions to be randomised. 1 fΩ m² is 10⁻¹⁵ Ω m². Those sizes and methods are of the cell with 1.21 guests per nm². The clean boundary has the same cutoffs, in its own repeat.", "structure_found_by": "The clean boundary is flat, ordered and at 0 K. 14,672 trials on interatomic potentials, ranked by the learned potential PET-MAD, proposed its forms, at the crystal's own composition. r²SCAN relaxed the best in a periodic bicrystal, whose boundaries are about 12 Å apart, and this is the lowest that ended soundly, or the simplest that ties with it. It was then set between two perfect crystals at r²SCAN's lattice, which were held at the offset of that bicrystal's grains, and r²SCAN relaxed the 18 Å between them again, in a slab with about 7 Å or more of each. At 1.21 guests per nm², a learned potential proposed the guest's sites, r²SCAN relaxed 9 of them, and the lowest sound one was taken. Every cell was relaxed as a bicrystal with guests at one of its two boundaries, whose grains could part and slide, and then between perfect crystals as the clean one was. The guests are an ordered array, and not a random one. The dilute guest had no moment over 0.1 μB, so no cell has spin.", "tests": "On 15 ordered grain boundaries in 11 conductors, 25 Å of each crystal in the slab changed the resistance by at most 0.5%. Relaxing a region about 10 Å thicker around each of those boundaries changed its resistance by at most 2%. As a second code, SIESTA with TBtrans repeated 200 of our smaller ordered boundaries in PBEsol, on the same structures and by the same formula. Of those, 95 had a guest, and 183 were drawn at random. It gave no result on 2 more. Our DFT code's whole resistance differed from SIESTA's by a median 1.3%, and by at most 20%. In seven null tests, in which the guest was the host's own atom in a shaken supercell, the resistance came within 1.5% of the clean boundary's, and our margin for a real change is twice that. Without the refined run, what the guests add in the main method moved by a median 0.2% of the clean boundary's resistance, and by at most 3%, in 51 cells of 19 cases. A null test at copper's coherent twin was then 3.6% off, so without that run the margin is 7% at a boundary that reflects under a tenth.", "lab_check": "We found no usable measurement of what a known amount of an impurity adds to a boundary's resistance. On elemental metals' clean boundaries this method missed its lab check, as in earlier studies, since real polycrystals resisted up to several times as much.", "doubts": ["Some of these results are doubtful; see the notes after them."], "the_dilute_site": {"about": "In r²SCAN, PBEsol and RPBE, on r²SCAN's structures, scaled to each method's lattice, at a fixed length and at 0 K. A negative energy favours the boundary over the guest's lowest such site in the bulk. In 20 tests, twice the area moved such an energy by about 0.04 eV on average (3 to 6% of the mean size), and by 0.2 eV at most. The lab check above isn't of these energies.", "sort": "in place of Al", "distance_from_the_boundary's_plane_A": 0.55}, "by_coverage": [{"guests_per_nm2": 1.21, "guests'_spacing_along_their_rows_and_between_those_A": [9.8, 8.5], "doubts": ["Some of these results are doubtful; see the notes after them."], "results": {"r²SCAN": {"specific_resistance_fOhm_m2": 0.76, "conductance_per_fOhm_m2": 0.5664, "perfect_crystal's_ballistic_conductance_per_fOhm_m2": 0.995, "percent_of_channels_reflected": 43.1, "program's_estimate_of_the_k_sum's_error_in_the_conductance_percent": 0.9}, "PBEsol": {"specific_resistance_fOhm_m2": 0.672, "conductance_per_fOhm_m2": 0.608, "perfect_crystal's_ballistic_conductance_per_fOhm_m2": 1.03, "percent_of_channels_reflected": 40.9, "program's_estimate_of_the_k_sum's_error_in_the_conductance_percent": 0.8}, "LAK": {"specific_resistance_fOhm_m2": 0.791, "conductance_per_fOhm_m2": 0.5503, "perfect_crystal's_ballistic_conductance_per_fOhm_m2": 0.974, "percent_of_channels_reflected": 43.5, "program's_estimate_of_the_k_sum's_error_in_the_conductance_percent": 0.9}}, "clean_boundary's_specific_resistance_fOhm_m2": {"r²SCAN": 0.588, "PBEsol": 0.516, "LAK": 0.612}, "added_resistance_fOhm_m2": {"r²SCAN": 0.172, "PBEsol": 0.156, "LAK": 0.179}, "added_as_percent_of_the_clean": {"r²SCAN": 29, "PBEsol": 30, "LAK": 29}, "agreement": "All 3 methods with a value have it raise the resistance, by 29% to 30%.", "in_r²SCAN": {"guest's_neighbours_within_1.25_times_its_shortest_bonds_A": {"Al": [2.25, 2.4, 2.76, 2.88], "Cu": [2.45, 2.76]}, "widening_over_the_clean_boundary_A": 0.03, "grains'_slide_from_the_start_A": 0.14, "largest_change_in_a_distance_under_3.5_A_from_the_start_A": 0.08, "guest's_Bader_charge_e": "left out, as the program doubted its basins"}, "notes_on_the_results": {"doubts": ["In r²SCAN and PBEsol and LAK this cell or the clean one lacks the second, refined self-consistent run, so their difference is less sure."]}}], "the_boundary": {"about": "In r²SCAN, for the clean boundary in the periodic bicrystal. A bond joins unlike atoms within 3.2 Å. An atom is disturbed if its neighbours lie, as a root mean square, over a tenth of the shortest bond from their places in either grain. So small an energy is sensitive to the k-points. ", "lattice_constants_A": [6.001, 6.001, 4.8], "energy_J_m2": 0.232, "excess_volume_A3_per_A2": 0.06, "repeat's_area_A2": 82.8, "the_boundary's_plane_is": "no mirror or glide plane", "disturbed_atoms_per_nm2": 41.1, "net_bonds_missing_per_nm2": -7.3, "shortest_distances_A": {"bicrystal": {"Al–Al": 2.61, "Al–Cu": 2.39, "Cu–Cu": 2.39}, "bulk": {"Al–Al": 2.7, "Al–Cu": 2.56, "Cu–Cu": 2.4}}}, "structure_at_1.21_guests_per_nm2": {"guest's_place_among_the_atoms_between_counted_from_0": 48, "repeat_in_the_plane_A": [[8.4873, 4.8752, 0.0], [0.0, 9.7504, 0.0]], "lower_crystal": {"fills_the_heights_below_A": 3.457, "vectors_A": [[0.0, 4.8752, 0.0], [-8.4873, 0.0, 0.0], [4.2436, -1.1814, 2.089]], "atoms_A": [["Cu", 3.221, 9.717, 5.878], ["Cu", 3.221, 8.535, 7.967], ["Al", 1.099, 13.331, 6.544], ["Al", 5.343, 9.797, 7.302], ["Al", 3.991, 12.154, 5.878], ["Al", 2.451, 10.973, 7.967]]}, "atoms_between_A": [["Cu", 3.227, 6.025, 3.785], ["Al", 2.454, 8.463, 3.784], ["Cu", 3.218, 10.902, 3.784], ["Al", 2.455, 3.59, 3.781], ["Cu", 7.472, 6.029, 3.773], ["Al", 8.238, 8.469, 3.767], ["Cu", 7.458, 10.903, 3.771], ["Al", 8.236, 13.34, 3.773], ["Al", 5.332, 9.646, 4.443], ["Al", 5.348, 4.771, 4.442], ["Al", 1.101, 1.241, 5.212], ["Al", 1.1, 6.117, 5.189], ["Cu", 7.464, 4.853, 5.853], ["Al", 6.698, 7.289, 5.846], ["Cu", 7.458, 9.741, 5.845], ["Al", 6.69, 12.177, 5.861], ["Cu", 3.218, 9.725, 5.881], ["Al", 3.975, 2.407, 5.879], ["Cu", 3.225, 4.857, 5.876], ["Al", 3.984, 7.299, 5.884], ["Al", 1.101, 8.468, 6.499], ["Al", 1.098, 3.602, 6.5], ["Al", 5.345, 4.948, 7.271], ["Al", 5.323, 9.818, 7.278], ["Cu", 7.47, 8.54, 7.9], ["Al", 8.286, 11.029, 7.906], ["Al", 8.248, 6.138, 7.928], ["Cu", 7.485, 13.422, 7.955], ["Cu", 3.21, 3.671, 7.955], ["Al", 2.458, 6.115, 7.974], ["Al", 2.421, 11.012, 7.972], ["Cu", 3.195, 8.543, 7.998], ["Al", 5.329, 12.185, 8.598], ["Al", 5.338, 7.289, 8.608], ["Al", 1.073, 3.796, 9.322], ["Al", 1.086, 8.47, 9.334], ["Al", 6.705, 9.911, 9.768], ["Al", 6.598, 4.955, 9.834], ["Al", 3.975, 9.834, 9.973], ["Al", 3.838, 4.919, 10.061], ["Cu", 7.437, 7.393, 10.078], ["Cu", 3.204, 2.496, 10.122], ["Cu", 3.244, 7.341, 10.136], ["Cu", 7.424, 12.238, 10.16], ["Al", 1.08, 6.11, 10.8], ["Al", 1.162, 1.847, 11.268], ["Al", 5.28, 11.864, 11.349], ["Al", 5.449, 6.743, 11.418], ["S", 0.727, 9.404, 11.515], ["Cu", 5.744, 9.326, 11.876], ["Al", 8.2, 8.854, 11.913], ["Cu", 6.903, 4.143, 12.225], ["Al", 3.253, 8.607, 12.301], ["Cu", 3.159, 6.154, 12.347], ["Al", 3.142, 3.512, 12.411], ["Al", 7.45, 11.331, 12.874], ["Al", 7.423, 6.383, 13.466], ["Cu", 1.13, 7.652, 13.607], ["Cu", 1.047, 2.757, 13.654], ["Cu", 5.27, 12.524, 13.711], ["Cu", 5.277, 7.674, 13.715], ["Al", 1.438, 5.219, 13.75], ["Al", 4.902, 5.193, 13.765], ["Al", 4.597, 10.194, 13.912], ["Al", 1.915, 10.214, 14.011], ["Al", 7.349, 9.028, 14.545], ["Al", 7.413, 13.632, 14.637], ["Al", 3.164, 7.552, 15.126], ["Al", 3.15, 2.729, 15.211], ["Cu", 1.053, 8.804, 15.851], ["Cu", 1.025, 3.963, 15.866], ["Al", 0.266, 6.424, 15.909], ["Cu", 5.253, 8.845, 15.899], ["Cu", 5.243, 3.972, 15.906], ["Al", 0.244, 1.544, 15.937], ["Al", 6.071, 11.321, 15.921], ["Al", 6.028, 6.441, 15.939], ["Al", 3.137, 5.28, 16.555], ["Al", 3.141, 10.116, 16.584], ["Al", 7.39, 8.769, 17.354], ["Al", 7.392, 13.633, 17.379], ["Cu", 1.019, 10.013, 17.98], ["Al", 1.783, 7.58, 17.977], ["Cu", 1.025, 5.146, 17.986], ["Al", 1.781, 2.712, 17.981], ["Al", 4.487, 2.717, 17.983], ["Al", 4.481, 7.595, 17.988], ["Cu", 5.261, 10.034, 17.99], ["Cu", 5.262, 5.152, 17.999], ["Al", 7.389, 11.287, 18.656], ["Al", 7.388, 6.413, 18.658], ["Al", 3.137, 5.074, 19.405], ["Al", 3.134, 9.945, 19.415], ["Cu", 5.257, 6.334, 20.075], ["Al", 6.03, 3.892, 20.092], ["Cu", 5.259, 11.206, 20.073], ["Al", 6.032, 8.766, 20.082], ["Cu", 1.018, 6.324, 20.081], ["Al", 0.247, 3.885, 20.074], ["Cu", 1.018, 1.45, 20.077], ["Al", 0.245, 8.76, 20.083], ["Al", 3.138, 2.704, 20.764], ["Al", 3.136, 7.577, 20.765]], "upper_crystal": {"fills_the_heights_above_A": 21.119, "vectors_A": [[0.0, -4.8752, 0.0], [8.4873, 0.0, 0.0], [-4.2436, 1.1814, 2.089]], "atoms_A": [["Cu", 5.26, 5.14, 17.986], ["Cu", 5.26, 6.321, 20.075], ["Al", 7.382, 1.526, 18.651], ["Al", 3.138, 5.06, 19.409], ["Al", 4.49, 2.702, 17.986], ["Al", 6.03, 3.884, 20.075]]}}, "notes_on_the_results": {"doubts": ["Its disturbed atoms lie in separate layers, or spread over more than 9 Å, so it may include a fault beside the named boundary, and its values are those of the whole.", "Few or none of the search's random starts led straight to this form, so a lower one may well exist."]}, "run_times": ["r²SCAN relaxation between two leads, in our DFT code (179 atoms): 13 s on one H200.", "r²SCAN relaxation of a bicrystal and its third vector, in our DFT code, 2 runs (138 atoms): 86 to 263 s each on 32 vCPUs (Intel Xeon).", "r²SCAN relaxation between two leads, in our DFT code (179 atoms): 147 s on 32 vCPUs (AMD EPYC).", "r²SCAN transmission in our DFT code, 2 runs (275 atoms): 6,212 to 11,443 s each on 32 vCPUs (Intel Xeon).", "PBEsol transmission in our DFT code (275 atoms): 4,723 s on 32 vCPUs (AMD EPYC 9755).", "LAK transmission in our DFT code (275 atoms): 31,773 s on 32 vCPUs (Intel Xeon).", "PBEsol transmission in our DFT code (275 atoms): 301 s on one H100.", "LAK transmission in our DFT code (275 atoms): 427 s on one H100."]}